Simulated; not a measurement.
{"formula": "Co3FeS8", "space_group": "R-3", "property": "magnetocrystalline anisotropy and orbital moments", "method": {"name": "r²SCAN with spin–orbit coupling, in the projected form, by second variation, summed by tetrahedra, without the spins' canting", "program": "dft", "known_error": "On 20 ferromagnetic metals in our tests, given their measured structures and orders, it had the measured easy direction for 16 and the anisotropy constant within a factor of two for 10, but another order can reverse its sign. r²SCAN has no unique form for spins that can tilt. On 60 random magnets with small cells, in the DFT code but with smearing, older PAW data and coarser k-meshes, the spin–orbit part in its multicollinear form, which we trust less, differed from the projected form's by a median of 21%, and had the other sign for 6."}, "notes": ["The anisotropy field is 2K/M, the magnetic hardness is √(K/μ₀M²), and the bound on the energy product is for a coercivity as large as that field.", "The anisotropy is for 0 K, and includes the dipolar energy. We haven't tested the orbital moments against measurements.", "The remaining notes are on the crystal's structure and ground state.", "Without a U, r²SCAN can turn an insulating sulfide or selenide with moments into a metal, as r²SCAN did GaV₄S₈ in our tests, though most such metals had no gap in HSE06 either.", "r²SCAN can give a metal moments that are too large, or that the real one lacks, and can choose the wrong order."], "structure": {"cell": {"a": 7.771, "c": 9.527}, "sites": [["Co", "9d", 0.5, 0, 0.5], ["Fe", "3b", 0, 0, 0.5], ["S", "6c", 0, 0, 0.1094], ["S", "18f", 0.0185, 0.2554, 0.3719]], "relaxed_in": "r²SCAN", "starting_structure": "a calculated one from the Materials Project"}, "values": {"anisotropy_constant_MJ_per_m3": 0.048, "anisotropy_energy_meV_per_magnetic_atom": 0.016, "easy_axis": "c", "direction_is_clear_of_the_k_point_error": true, "anisotropy_field_T": 0.57, "magnetic_hardness_parameter": 1.16, "bound_on_the_energy_product_kJ_per_m3": 9, "spin_magnetisation_T": 0.21, "orbital_moments_μB": {"spins along c": {"Co": 0.028, "Fe": 0.0}, "spins along a": {"Co": 0.033, "Fe": 0.006}}}, "ground_state": {"method": "r²SCAN", "program": "dft", "energy_above_hull_meV_per_atom": 12, "magnetic_order": "ferromagnetic"}, "notes_on_the_results": {"notes": ["Spin–orbit coupling is added to the collinear state by second variation. In r²SCAN the spin moments within atomic spheres are Co 1.07, Fe −0.08 μB.", "The easy axis is c. Spins at right angles to it, along a, cost 0.0164 meV per magnetic atom more, so K = 0.048 MJ/m³, to within about 0.003 from the k-points and how they are summed.", "In meV per magnetic atom, the energy along a less that along c is made of +0.0150 from spin–orbit coupling in second variation with smearing, +0.0010 from removing the smearing and +0.0004 from the dipolar fields between the atoms (without a sample's shape). Half the change in each element's spin–orbit energy is Co +0.0388, Fe −0.0075, S −0.0173. That splits what two elements cause together equally between them, and would add up to the first part if second order were exact.", "Orbital moments are means over a site's atoms, projected on orthogonalised (Löwdin) atomic orbitals, in second variation, and positive where parallel to the atom's spin.", "The dipolar part is summed over the spin density of the run without spin–orbit coupling. It leaves out each atom's field on itself, taking an atom to be all the points that lie nearest to it.", "In its projected form, r²SCAN sees the spin density only along the direction that is being tested, so a tilt of the spins away from that direction has no exchange field. Symmetry lets the spins cant when they lie along some of these directions. The projected form leaves out the energy of that canting, which can exceed the whole anisotropy, and reverse its sign.", "The finest k-mesh has 2,048 points. The directions' energies are summed on it by tetrahedra, which have no smearing but converge more slowly with the k-mesh. The density, the spin and orbital moments and the elements' shares have a Gaussian smearing of 0.1 eV. The PAW data and the cutoff, of 561 eV, are the defaults of the DFT code."]}, "run_times": {"this_property": ["r²SCAN single point (12 atoms, 256 k-points, spin-polarised): 54 s on 4 vCPUs (Intel Xeon).", "NumPy and SciPy, dipolar sum over the spin density: 11 s on 4 vCPUs (Intel Xeon).", "r²SCAN single point with force-theorem magnetic anisotropy, continued from the converged state (12 atoms, 256 k-points, 2,048-point k-mesh for the non-self-consistent bands, spin-polarised): 7.8 min on 4 vCPUs (Intel Xeon).", "Together these used 36 vCPU-minutes."]}}